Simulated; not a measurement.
{"fragment": "CH3NH2", "formula": "CH5N", "face": "Al₃Ti(110)", "about": "Part of a network of reactions for the thermal atomic layer deposition of Al3Ti on itself. The slab was cut from the crystal at rev-vdW-DF2's lattice (a = 3.833, c = 8.610 Å), and is 8.1 Å thick, with its lowest 57% of atoms held and Al outermost. In rev-vdW-DF2 it had the lowest surface energy of 23 endings of 9 low-index faces that aren't polar, each in its smallest cell, at chemical potentials midway between those of the film's equilibria with its two neighbouring solids. In rev-vdW-DF2's tests of this slab with Cl, CO and an adatom, a finer k-mesh than the energies' moved an energy of adsorption by up to 0.03 eV (1.9%), a wider cell (where the site was the same) by 0.007 eV (0.5%), and more held layers by 0.07 eV (4.5%), where the percentages are of those energies' mean size.", "method": "Plane-wave PAW DFT. rev-vdW-DF2 made the structures and vibrations, from starts that learned potentials proposed, and r²SCAN+rVV10, optB88-vdW and RPBE are single points on those structures. optB88-vdW is close kin to rev-vdW-DF2, so their agreement shows little, and RPBE has no dispersion, so it binds large fragments too weakly. A star marks what is adsorbed. Each fragment is alone in its cell on a clean face, where a film that grows is crowded and rough. Energies are electronic, with no zero-point energy unless they say so. The slab is Al66Ti18, with its lowest 48 atoms held, in a cell of 1.40 nm² by 25 Å, with a dipole correction. Its k-mesh is 2×2 shifted for structures and 3×3 shifted for energies, which are extrapolated from a Gaussian smearing of 0.2 eV. Each energy had a search for lower electronic states. rev-vdW-DF2's also tested for a magnet, and the other methods have spin only where it found one. Free molecules and solids were relaxed in rev-vdW-DF2 too, in cells and meshes of their own, and each method has one cutoff for them and the slab. Atoms count as bonded within 1.22 times the sum of their covalent radii plus 0.1 Å, and hollows of different stacking aren't told apart. Wavenumbers are with the slab held still, so by the reduced mass the stretch of a bond to one of its atoms is too low, by up to about half where that atom is much the lighter.", "search": "The learned potential PET-MAD relaxed 40 starts, which were made by docking it at random sites. It then tried 16 changes to the lowest. Another learned potential relaxed 96 more starts. DFT relaxed 5 of the proposed structures.", "known_errors": ["Against 9 binding energies of H, O and small molecules on Ru, Rh and Ir, derived from measurements, the mean absolute error was 0.33 eV (29% of the mean size) in rev-vdW-DF2, 0.49 (43%) in r²SCAN+rVV10, 0.33 (29%) in optB88-vdW and 0.29 (25%) in RPBE. In rev-vdW-DF2, all of them were too strong. RPBE's error is mostly that of NH₃ and two alkanes, which it binds too weakly or not at all. In rev-vdW-DF2, 7 differences between them of over 0.2 eV (0.61 on average) were 25% off, and 100% had the right sign. So rev-vdW-DF2 missed our pass mark (0.2 eV and 25%, with differences under 50% off and 85% right in sign). Trends between faces are barely tested. No measured case had a halogen, a precursor or a large ligand, or was on Mo or a compound.", "A random 75 early fragments were searched again, about three times as hard and from another seed. In rev-vdW-DF2 that found a state over 0.1 eV lower (3% of a mean formation energy) in 6 of them, by at most 0.8 eV. The larger ones among them had had about 50 to 65 starts on PET-MAD, where later ones have 112."], "adsorption_energy_eV": {"reaction": "CH3NH2(g) → CH3NH2*", "rev-vdW-DF2": -1.04, "r²SCAN+rVV10": -1.14, "optB88-vdW": -1.06, "RPBE": -0.58, "range": "0.56 eV, 59% of their mean size (0.10 eV without RPBE)", "signs": "agree"}, "formation_energy_eV": {"reaction": "CH4(g) + NH3(g) → CH3NH2* + H2(g)", "rev-vdW-DF2": -0.01, "r²SCAN+rVV10": 0.0, "optB88-vdW": -0.03, "RPBE": 0.58, "range": "0.61 eV, 394% of their mean size (0.03 eV without RPBE)", "signs": "too near zero to tell"}, "desorption": {"about": "Whole, by detailed balance with an ideal gas, assuming that every collision sticks with no barrier, on 15 sites a nm². It may react sooner. The adsorbate's atoms vibrate harmonically on a rigid slab, with imaginary modes and those under 50 cm⁻¹ raised to that, which understates the entropy of what is loosely bound.", "°C": [200, 300, 400], "rev-vdW-DF2_zero_point_change_on_adsorbing_eV": 0.08, "free_energy_of_adsorption_at_10_Pa_eV": {"rev-vdW-DF2": [0.2, 0.44, 0.68], "r²SCAN+rVV10": [0.1, 0.34, 0.58], "optB88-vdW": [0.18, 0.42, 0.66], "RPBE": [0.67, 0.91, 1.15]}, "log10_rate_constant_per_s": {"rev-vdW-DF2": [6.3, 8.0, 9.2], "r²SCAN+rVV10": [5.2, 7.1, 8.4], "optB88-vdW": [6.1, 7.8, 9.0], "RPBE": [11.3, 12.1, 12.7], "range": [6.1, 5.0, 4.3], "range_without_RPBE": [1.1, 0.9, 0.8]}}, "in_rev-vdW-DF2": {"bonded": "N to 1 Al", "bonds_to_the_slab_Å": {"N5–Al(s)": [2.08]}, "own_bonds_Å": {"C1–H2": 1.1, "C1–H3": 1.1, "C1–H4": 1.1, "C1–N5": 1.49, "N5–H6": 1.03, "N5–H7": 1.03}, "bader_charge_e": -0.07, "bader_charges_e": {"C1": 0.29, "H2": 0.04, "H3": 0.03, "H4": 0.01, "N5": -1.18, "H6": 0.37, "H7": 0.37}, "work_function_eV": {"clean": 4.3, "with_it": 3.56}, "largest_move_of_a_slab_atom_Å": 0.12, "wavenumbers_cm-1": "49 64 118 178 216 323 583 965 971 996 1191 1287 1404 1444 1454 1568 2949 3024 3031 3302 3373", "poses_and_their_eV_above_it_on_the_structures_mesh": [["N to 1 Al", 0.0], ["N to 1 Al", 0.04]], "structure_Å": "C1 0.00 0.00 2.92; H2 -0.78 -0.72 2.63; H3 0.97 -0.40 2.60; H4 0.00 0.14 4.01; N5 -0.24 1.28 2.20; H6 -1.14 1.68 2.49; H7 0.48 1.97 2.43; Al(s) -0.25 1.12 0.12"}, "run_times": ["a search for a fragment's poses with the learned potential PET-MAD (91 atoms): 120 s on 16 vCPUs (AMD EPYC).", "relaxations with a learned potential, and not DFT (91 atoms): 13 s on one shared H100.", "rev-vdW-DF2 relaxation of a slab, 6 runs (84 to 91 atoms): 22 to 156 s each on 16 vCPUs (AMD EPYC, Intel Xeon).", "rev-vdW-DF2 single point on a slab, with a search for lower electronic states, 3 runs (84 to 91 atoms): 16 to 228 s each on 16 vCPUs (AMD EPYC).", "r²SCAN+rVV10 single point on a slab, with a search for lower electronic states, 2 runs (84 to 91 atoms): 87 to 268 s each on 16 vCPUs (AMD EPYC, Intel Xeon).", "optB88-vdW single point on a slab, with a search for lower electronic states, 2 runs (84 to 91 atoms): 23 to 81 s each on 16 vCPUs (AMD EPYC, Intel Xeon).", "RPBE single point on a slab, with a search for lower electronic states, 2 runs (84 to 91 atoms): 21 to 29 s each on 16 vCPUs (AMD EPYC).", "rev-vdW-DF2 force constants of an adsorbate by finite differences in the DFT code, 2 runs (91 atoms): 235 to 322 s each on 16 vCPUs (AMD EPYC)."]}